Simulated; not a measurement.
{"material": "amorphous SiO₂/largely crystalline HfO₂ with an oxide layer of 75% Ce and 25% Nb", "family": "dipole layers between amorphous silica and largely crystalline hafnia", "design": {"dopant": "Nb", "codopant": "Ce", "share": 75}, "added_cations_1e14_per_cm2": {"Ce": 5.44, "Nb": 1.81}, "method": "Learned potentials made this structure. NEP89 quenched the two films, and PET-MAD relaxed them, and then, with every mass set to 25 u, melted the middle of the stack at 5000 K, held it at 3200 K for 4.5 ps, cooled it to 1400 K in 9 ps and then to 100 K, and relaxed it. r²SCAN at 500 eV (PAW, Γ point, dipole correction) then relaxed it for up to 12 steps, towards 0.12 eV/Å. Atoms tagged 0 stayed where the potentials put them, and those tagged 2 moved as one body. The undoped stacks' and crystalline oxides' values were calculated beforehand in the DFT code, with the same PAW files. A threshold shift is the vacuum step of a blank, which is the same stack with a layer of HfO₂, less this stack's.", "check_against_measurements": "This method missed its check: for six elements, differences between mean shifts were 0.32 V off, where 0.25 was allowed and predicting no change gives 0.44. That supports a large change's direction, and not its size. The other quantities are unchecked. No measured shift was compared for Ce. No measured shift was compared for Nb.", "limits": "There is no silicon channel, gate metal or fixed charge, and the layer was put at the interface by hand. The potentials have no explicit long-range electrostatics. PET-MAD's energies favour large dipoles more than r²SCAN's do, so it probably exaggerates differences between layers. The slab's free faces can set its gap. The melt's height is fixed by an assumed volume for each oxide, which the added thickness mostly repeats.", "note": "This is one small glass. Its step scatters from glass to glass by 0.6 to 1.2 V, depending on the layer, so only the mean of many is a prediction. A state's shares are as the DFT code divides it among the atoms, and another division would give other shares.", "zero_of_the_shifts": "The blank only adds HfO₂ to HfO₂, which should shift nothing, yet its vacuum step lies 0.26 ± 0.05 V from that of the stack with no layer, for an unknown cause. So the zero of these shifts is unsure by about that much, and those from the blank were mostly more negative than the measured ones.", "threshold_shift_of_all_cells_V": {"mean": -0.548, "standard_error": 0.058, "cells": 121, "mean_from_the_stack_with_no_layer": -0.285}, "r2SCAN": {"vacuum_step_hafnia_less_silica_eV": -1.276, "slab_gap_eV": 1.679, "highest_filled_state_shares": {"Si": 0.0, "O": 0.94, "Hf": 0.03, "Ce": 0.02, "Nb": 0.0}, "lowest_empty_state_shares": {"Si": 0.0, "O": 0.03, "Hf": 0.0, "Ce": 0.96, "Nb": 0.0}, "threshold_shift_V": 0.424, "largest_force_left_eV_per_angstrom": 0.059, "dopants": {"Ce": {"effective_coordination_number": 4.91, "oxygen_bond_angstrom": 2.22, "share_of_its_oxygens_on_Si": 0.28, "share_of_its_oxygens_on_Hf": 0.44}, "Nb": {"effective_coordination_number": 5.3, "oxygen_bond_angstrom": 1.952, "share_of_its_oxygens_on_Si": 0.2, "share_of_its_oxygens_on_Hf": 0.3}}, "Si_O_Si_bridges": 41, "oxygens_on_one_Si": 13, "O_O_bonds": 0}, "structure_from_the_learned_potentials": {"cell_angstrom": [10.5, 10.5, 30.0], "elements": "Si O Si O O O O O O Si O O O O Si Si O Si O Si O O O O Si O Si Si O O Si O O Si Si Si O O O Si O Si O O O Si Si Si Si O O O O O O O O O O O Si Si O O Si O O Si O O O O O O O Hf Hf O O Hf O O O Hf O O Hf O Hf O O Hf O Hf O O Hf Hf O O Hf O O Hf O O O O Hf Hf Hf O O O O O Hf O Hf O O O O O O O O Hf Hf O O O Hf Hf Hf O O O O O O Hf Hf O O Ce O Ce O Ce Nb O O O O O Ce Ce O O O Ce O O O O O O Nb", "tags": "0001010000110101000111100111100111110110010100100001100100011101111000111121211111212121212121111122121121212222111221222221121112212212122212221111111111111111111111111", "positions_angstrom": [[9.522, 5.212, 6.622], [1.116, 10.161, 7.833], [8.882, 2.516, 6.616], [4.308, 8.508, 10.096], [2.77, 6.05, 5.79], [7.06, 0.553, 12.865], [8.828, 3.955, 5.838], [6.67, 3.954, 9.188], [2.35, 8.626, 5.908], [1.227, 9.735, 6.243], [1.492, 5.498, 12.616], [9.236, 5.339, 12.568], [7.623, 1.512, 6.348], [5.941, 6.134, 14.554], [9.323, 7.994, 6.562], [3.394, 4.471, 9.352], [2.025, 3.406, 5.527], [4.542, 7.228, 9.073], [2.175, 1.933, 7.578], [3.569, 9.809, 10.81], [8.445, 1.14, 10.62], [0.182, 1.242, 9.388], [10.275, 3.253, 16.157], [5.944, 7.46, 8.254], [6.15, 8.318, 6.874], [2.384, 9.331, 11.781], [9.898, 7.374, 15.424], [9.979, 7.864, 9.717], [2.872, 0.401, 9.731], [8.635, 5.38, 7.99], [1.447, 2.0, 6.121], [4.34, 0.075, 18.392], [6.245, 2.375, 11.141], [8.262, 5.887, 11.362], [9.549, 3.821, 12.036], [1.935, 4.152, 11.875], [1.71, 0.561, 5.4], [4.259, 3.144, 9.642], [4.948, 7.292, 16.578], [3.375, 7.465, 6.358], [9.518, 6.581, 5.78], [7.543, 1.665, 11.825], [7.717, 8.217, 6.454], [4.314, 5.778, 9.751], [3.365, 7.484, 7.984], [2.111, 4.739, 6.504], [0.086, 4.696, 16.784], [8.258, 4.146, 8.965], [6.875, 0.624, 7.515], [3.033, 4.495, 7.799], [9.944, 7.774, 8.068], [9.745, 9.704, 18.809], [0.532, 3.257, 11.996], [5.924, 9.937, 6.967], [8.842, 2.826, 8.213], [9.716, 9.414, 10.096], [4.935, 7.755, 5.903], [0.576, 4.932, 7.002], [10.242, 9.147, 5.874], [0.759, 7.323, 10.484], [9.28, 0.333, 9.51], [5.776, 2.675, 9.615], [5.98, 1.523, 8.507], [8.674, 7.062, 10.382], [5.564, 10.409, 13.189], [8.912, 4.372, 10.47], [7.348, 3.913, 16.532], [1.67, 0.915, 8.73], [10.326, 1.927, 6.244], [8.086, 10.448, 8.36], [2.072, 4.37, 10.253], [0.069, 8.177, 16.711], [8.858, 3.668, 20.517], [4.693, 0.018, 11.79], [1.401, 4.694, 24.595], [1.065, 8.665, 18.402], [8.406, 6.139, 23.065], [5.151, 0.761, 14.518], [1.741, 0.009, 17.884], [9.56, 9.148, 20.751], [10.403, 1.962, 18.504], [8.691, 0.676, 20.929], [6.65, 2.303, 22.589], [10.133, 2.1, 20.373], [1.395, 2.25, 24.533], [10.0, 5.08, 18.265], [3.15, 3.546, 24.172], [2.898, 6.509, 15.258], [6.651, 3.553, 24.176], [5.073, 2.196, 16.9], [4.904, 9.944, 24.592], [2.901, 4.113, 20.691], [10.148, 7.546, 22.574], [2.962, 0.532, 19.788], [7.724, 8.781, 20.52], [10.43, 7.527, 19.798], [0.301, 1.41, 16.701], [4.906, 3.482, 18.525], [6.654, 10.273, 22.779], [8.407, 9.951, 24.59], [6.854, 3.81, 20.719], [3.154, 5.017, 22.78], [1.7, 4.892, 16.962], [8.518, 9.237, 17.176], [10.151, 10.272, 22.768], [0.919, 3.72, 20.529], [3.149, 2.296, 22.584], [1.724, 6.015, 20.938], [4.904, 0.887, 23.07], [10.154, 8.8, 24.158], [1.402, 0.884, 23.057], [10.143, 2.3, 22.578], [5.117, 8.366, 19.74], [4.674, 0.623, 20.925], [8.315, 6.068, 20.957], [8.402, 2.258, 24.541], [4.904, 6.135, 23.068], [2.015, 1.452, 15.647], [3.156, 8.798, 24.162], [6.664, 7.551, 22.583], [3.158, 7.544, 22.579], [3.156, 10.269, 22.771], [4.898, 4.696, 24.6], [6.486, 2.367, 19.359], [3.184, 2.545, 19.254], [1.404, 7.503, 24.528], [7.466, 7.496, 18.189], [3.402, 7.324, 20.204], [10.185, 5.399, 20.175], [8.414, 7.507, 24.54], [6.653, 5.023, 22.786], [8.33, 7.826, 15.66], [8.402, 0.891, 23.063], [1.403, 6.13, 23.061], [6.666, 7.072, 20.056], [4.897, 2.253, 24.546], [6.987, 10.406, 17.559], [4.909, 7.504, 24.538], [8.404, 4.701, 24.597], [10.153, 5.017, 22.776], [6.424, 5.07, 19.142], [6.659, 8.801, 24.168], [10.15, 3.547, 24.168], [1.405, 9.944, 24.583], [9.269, 0.297, 16.125], [6.244, 0.027, 19.559], [4.859, 3.662, 20.857], [6.788, 2.159, 15.628], [2.641, 7.386, 18.201], [6.801, 5.984, 16.642], [4.558, 7.648, 14.6], [6.114, 3.349, 14.029], [3.524, 5.209, 19.132], [3.426, 9.099, 15.087], [4.72, 4.753, 16.893], [0.04, 7.826, 14.039], [1.605, 7.542, 12.568], [3.626, 0.42, 16.265], [1.244, 0.908, 20.938], [2.281, 9.049, 20.118], [4.946, 6.281, 21.057], [5.152, 4.811, 12.949], [8.499, 2.749, 12.597], [5.736, 8.875, 13.659], [6.735, 5.674, 11.606], [3.942, 6.832, 12.972], [3.33, 3.648, 12.464], [9.952, 5.782, 15.734], [3.268, 5.976, 16.964]]}, "structure_after_r2SCAN": {"cell_angstrom": [10.5, 10.5, 30.0], "elements": "Si O Si O O O O O O Si O O O O Si Si O Si O Si O O O O Si O Si Si O O Si O O Si Si Si O O O Si O Si O O O Si Si Si Si O O O O O O O O O O O Si Si O O Si O O Si O O O O O O O Hf Hf O O Hf O O O Hf O O Hf O Hf O O Hf O Hf O O Hf Hf O O Hf O O Hf O O O O Hf Hf Hf O O O O O Hf O Hf O O O O O O O O Hf Hf O O O Hf Hf Hf O O O O O O Hf Hf O O Ce O Ce O Ce Nb O O O O O Ce Ce O O O Ce O O O O O O Nb", "tags": "0001010000110101000111100111100111110110010100100001100100011101111000111121211111212121212121111122121121212222111221222221121112212212122212221111111111111111111111111", "positions_angstrom": [[9.522, 5.212, 6.622], [1.116, 10.161, 7.833], [8.882, 2.516, 6.616], [4.312, 8.511, 10.08], [2.77, 6.05, 5.79], [6.953, 0.587, 12.846], [8.828, 3.955, 5.838], [6.67, 3.954, 9.188], [2.35, 8.626, 5.908], [1.227, 9.735, 6.243], [1.334, 5.571, 12.556], [9.104, 5.343, 12.588], [7.623, 1.512, 6.348], [5.604, 6.407, 14.415], [9.323, 7.994, 6.562], [3.362, 4.479, 9.357], [2.025, 3.406, 5.527], [4.542, 7.228, 9.073], [2.175, 1.933, 7.578], [3.52, 9.799, 10.751], [8.435, 1.13, 10.632], [0.177, 1.238, 9.385], [9.523, 3.632, 15.681], [5.944, 7.46, 8.254], [6.15, 8.318, 6.874], [2.323, 9.335, 11.699], [9.175, 7.752, 15.003], [9.962, 7.873, 9.697], [2.88, 0.402, 9.675], [8.635, 5.38, 7.99], [1.447, 2.0, 6.121], [3.623, 0.449, 17.96], [6.229, 2.374, 11.113], [8.206, 5.915, 11.341], [9.473, 3.843, 12.061], [1.826, 4.225, 11.858], [1.71, 0.561, 5.4], [4.241, 3.161, 9.652], [4.328, 7.556, 16.319], [3.375, 7.465, 6.358], [9.518, 6.581, 5.78], [7.509, 1.669, 11.811], [7.717, 8.217, 6.454], [4.29, 5.782, 9.764], [3.365, 7.484, 7.984], [2.111, 4.739, 6.504], [-0.699, 5.067, 16.358], [8.258, 4.146, 8.965], [6.875, 0.624, 7.515], [3.033, 4.495, 7.799], [9.944, 7.774, 8.068], [9.058, 10.145, 18.366], [0.456, 3.286, 11.985], [5.924, 9.937, 6.967], [8.842, 2.826, 8.213], [9.711, 9.416, 10.105], [4.935, 7.755, 5.903], [0.576, 4.932, 7.002], [10.242, 9.147, 5.874], [0.757, 7.318, 10.415], [9.273, 0.335, 9.516], [5.759, 2.684, 9.6], [5.98, 1.523, 8.507], [8.675, 7.076, 10.376], [5.401, 10.571, 13.079], [8.868, 4.391, 10.479], [6.635, 4.179, 16.557], [1.67, 0.915, 8.73], [10.326, 1.927, 6.244], [8.086, 10.448, 8.36], [2.021, 4.398, 10.232], [-0.617, 8.564, 16.265], [8.112, 4.093, 20.069], [4.62, 0.114, 11.651], [0.645, 5.127, 24.116], [0.36, 9.08, 17.943], [7.65, 6.572, 22.586], [4.877, 1.026, 14.283], [1.031, 0.424, 17.4], [8.861, 9.59, 20.298], [9.749, 2.426, 18.022], [7.955, 1.117, 20.449], [5.894, 2.736, 22.11], [9.393, 2.539, 19.886], [0.639, 2.684, 24.053], [9.221, 5.428, 17.846], [2.394, 3.98, 23.692], [2.243, 7.029, 14.89], [5.895, 3.986, 23.696], [4.441, 2.498, 16.511], [4.148, 10.378, 24.112], [2.175, 4.549, 20.201], [9.392, 7.979, 22.095], [2.207, 0.978, 19.289], [7.017, 9.237, 20.114], [9.686, 7.94, 19.322], [-0.323, 1.805, 16.247], [4.209, 3.85, 18.034], [5.898, 10.706, 22.299], [7.651, 10.384, 24.11], [6.118, 4.273, 20.272], [2.398, 5.45, 22.3], [0.904, 5.339, 16.463], [7.826, 9.63, 16.771], [9.395, 10.706, 22.289], [0.193, 4.145, 20.077], [2.393, 2.729, 22.105], [0.996, 6.457, 20.454], [4.148, 1.321, 22.59], [9.398, 9.233, 23.678], [0.646, 1.318, 22.578], [9.387, 2.733, 22.099], [4.384, 8.833, 19.362], [3.902, 1.085, 20.454], [7.565, 6.492, 20.497], [7.646, 2.691, 24.062], [4.148, 6.569, 22.589], [1.387, 1.854, 15.186], [2.4, 9.232, 23.683], [5.908, 7.984, 22.104], [2.402, 7.978, 22.1], [2.4, 10.702, 22.292], [4.142, 5.13, 24.12], [5.798, 2.782, 18.937], [2.443, 2.966, 18.732], [0.648, 7.936, 24.048], [6.8, 7.988, 17.816], [2.655, 7.789, 19.765], [9.451, 5.834, 19.74], [7.658, 7.94, 24.061], [5.897, 5.457, 22.307], [7.652, 8.306, 15.234], [7.646, 1.325, 22.584], [0.647, 6.564, 22.582], [5.924, 7.551, 19.666], [4.141, 2.687, 24.066], [6.302, 10.836, 17.109], [4.153, 7.937, 24.059], [7.648, 5.135, 24.117], [9.397, 5.451, 22.296], [5.697, 5.557, 18.709], [5.903, 9.234, 23.688], [9.394, 3.98, 23.688], [0.649, 10.378, 24.103], [8.555, 0.77, 15.736], [5.504, 0.48, 19.141], [4.12, 4.055, 20.343], [6.43, 2.363, 15.523], [1.929, 7.799, 17.769], [6.346, 6.255, 16.422], [4.133, 7.942, 14.411], [6.038, 3.582, 13.85], [2.788, 5.612, 18.623], [3.032, 9.472, 14.632], [3.917, 5.04, 16.386], [-0.576, 8.019, 13.633], [1.328, 7.648, 12.541], [3.057, 0.842, 15.769], [0.486, 1.319, 20.458], [1.529, 9.491, 19.661], [4.182, 6.684, 20.58], [4.989, 5.042, 12.82], [8.45, 2.74, 12.604], [5.479, 9.059, 13.624], [6.665, 5.788, 11.525], [3.69, 6.978, 12.814], [3.222, 3.75, 12.471], [9.023, 6.17, 15.418], [2.544, 6.317, 16.571]]}, "run_times": ["melt and quench of 2 cells with the learned potential PET-MAD, 64 runs (169 atoms): 2,095 to 5,695 s each on 4 vCPUs (AMD EPYC, Intel Xeon).", "r²SCAN relaxation, 127 runs (169 atoms): 546 to 6,864 s each on 16 vCPUs (AMD EPYC, Intel Xeon).", "HSE06 single point, 4 runs (169 atoms): 672 to 1,962 s each on 16 vCPUs (AMD EPYC, Intel Xeon).", "r²SCAN relaxation, with no result as it passed its time limit: 21,604 s on 16 vCPUs (Intel Xeon)."]}